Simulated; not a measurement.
{"formula": "Au2CuAl", "space_group": "Fm-3m", "property": "Raman spectrum", "method": {"name": "harmonic modes at Γ, from force constants by perturbation theory in r²SCAN", "program": "The DFT code, with our own scripts for the modes and their symmetries", "known_error": "In our tests on 8 metals, half of 23 measured Raman lines were met within 2.1%, but three were 13 to 15% off."}, "notes": ["The lines' areas aren't calculated.", "The k-points can move a metal's low modes far: in our tests a denser mesh raised one by half in one metal, and made a large imaginary one real in another.", "Wavevectors q are in the reciprocal axes of the conventional cell.", "The values leave out spin–orbit coupling."], "caution": "Some of these results are doubtful; see the notes after them.", "values": {"lines_allowed_by_symmetry": 1, "strongest_line_cm-1": 96, "strongest_line_percent_of_area": null, "strongest_line_efficiency_1e-9_per_cm_per_sr": null, "total_efficiency_1e-9_per_cm_per_sr": null, "lines": [{"frequency_cm-1": 96, "symmetry": "T2g", "kinetic_energy_and_motion": "Au 100%"}], "optical_modes_by_where_symmetry_allows_them": {"Raman": "T2g", "infrared": "2T1u"}}, "structure": {"cell": {"a": 6.23}, "sites": [["Au", "8c", 0.25, 0.25, 0.25], ["Cu", "4a", 0, 0, 0], ["Al", "4b", 0.5, 0.5, 0.5]], "relaxed_in": "r²SCAN", "starting_structure": "a calculated one from the Open Quantum Materials Database"}, "ground_state": {"method": "r²SCAN", "program": "dft", "energy_above_hull_meV_per_atom": 0, "magnetic_order": "none"}, "notes_on_the_results": {"notes": ["In r²SCAN the crystal has no gap, so any laser would be in resonance.", "Its harmonic spectrum, by frozen waves, leaves it unsettled whether any mode is imaginary. The lowest came out at 11i cm⁻¹ at q = (2/3, 2/3, 0)."]}, "run_times": {"this_property": ["r²SCAN DFPT Γ-point phonons with their ground state (4 atoms, 15×15×15 k-mesh): 3.0 min on 16 vCPUs (Intel Xeon)."]}}